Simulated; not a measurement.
{"material": "amorphous As₂₇Se₇₃", "nominal_atomic_percent": {"As": 27.0, "Se": 73.0}, "how_its_cells_were_made": "A learned potential (a NEP) cooled 6 melts of about 100 atoms (starting temperature 1200 K) at 0.7 K/ps, under 0.3 GPa, and another, PET-MAD, annealed them. VASP, in r²SCAN+rVV10 without spin, then relaxed each glass's atoms and volume at 0 K. The melts were cooled under a load, which was chosen to bring six trial glasses near their measured densities. So fast a quench leaves more disorder than a real glass has, and the composition may really crystallise or unmix.", "cells": 6, "density": {"method": "The volume that VASP's r²SCAN+rVV10 gave after the learned potential's quench.", "known_error": "It was about 4% under the measured density in 32 chalcogenide glasses and films.", "g_per_cm3": 4.37}, "thermal_conductivity": {"method": "Calculated by the harmonic theory of Allen and Feldman, in r²SCAN+rVV10 without spin, by our plane-wave PAW DFT code. That relaxed each cell's atoms again at its volume, to 0.003 eV/Å, and found its force constants by perturbation theory, at 300 eV and Γ. They were interpolated to 4×4×4 wavevectors, with the long-ranged forces of the Born charges. Those forces are left out in cells 2 and 4, where the filled and empty levels at that k-point, which may be a defect's, lie within 0.5 eV, and the levels there are smeared by 0.05 eV. A mode's diffusivity sums its couplings to the others by the heat flux, and we gave that sum's delta function a Gaussian's standard deviation of 0.35 to 0.38 meV, which is four spacings of the lower half of the modes. The modes have Bose–Einstein statistics, and the structure is frozen at every temperature. Anharmonicity, the long free paths of sound waves, any electrons' heat and a film's interfaces are left out.", "known_error": "It usually reads low, and it failed its check on changes. For about 35 chalcogenide glasses and films at room temperature, it gave a median of about 0.75 of the measured value, and 0.6 to 1.15 for eight in ten. Most bulk selenides read about 0.7, as did Ge₂Sb₂Te₅, the best-measured film, while one laboratory's films and two Te-rich glasses mostly read high. It followed the changes among bulk Ge–Ga–Se glasses, but among like tellurides it did worse than assuming none. Other temperatures are unchecked, and many such glasses soften or crystallise below 600 K.", "numerical_tests": "In tests on about ten chalcogenide cells, another k-point moved the value at 300 K by up to 4%, and the recommended 500 eV by about 1% at most. Leaving out the Born charges' forces lowered it by 2 to 6%. VASP's force constants, with our own sum, gave 7% more in one cell. Twice the atoms moved GeSe₂'s by −1 ± 3%.", "cautions": ["Some of these results are doubtful; see the notes after them."], "at_300_k_w_per_m_k": 0.143, "its_standard_error_over_the_cells": 0.003, "by_cell_at_300_k_w_per_m_k": {"1": 0.134, "2": 0.146, "3": 0.148, "4": 0.142, "5": 0.152, "6": 0.136}, "thermal_diffusivity_at_300_k_mm2_per_s": 0.107, "by_temperature_w_per_m_k": {"100 K": 0.13, "150 K": 0.137, "200 K": 0.14, "250 K": 0.142, "300 K": 0.143, "400 K": 0.144, "500 K": 0.144, "600 K": 0.145}, "notes_on_the_results": {"cautions": ["In cells 3 and 6, some interpolated modes away from Γ are imaginary, and are left out."]}}, "minimum_thermal_conductivity": {"method": "Cahill and Pohl's formula, for comparison, with the speeds of sound from Voigt's averages of VASP's r²SCAN+rVV10 elastic constants. For those a learned potential proposed how the ions follow a strain.", "known_error": "It reads high. For about 35 chalcogenides, the value at 300 K was a median 1.3 times the measured one, and 1.1 to 2.1 for eight in ten. Such cells' Young's moduli average about 14% under the measured ones, so the speeds are probably a little low.", "longitudinal_and_transverse_speeds_km_per_s": [2.08, 1.09], "at_300_k_w_per_m_k": 0.24, "at_high_temperature_w_per_m_k": 0.25}, "thermodynamics": {"method": "Our harmonic sums over the same r²SCAN+rVV10 modes of our DFT code, at constant volume.", "known_error": "They weren't checked against measurements. They leave out anharmonicity, expansion, the glass transition and the configurational entropy.", "heat_capacity_j_per_g_k": {"100 K": 0.228, "150 K": 0.269, "200 K": 0.288, "250 K": 0.299, "300 K": 0.305, "400 K": 0.311, "500 K": 0.315, "600 K": 0.316}, "vibrational_entropy_at_300_k_j_per_k_and_mole_of_atoms": 43.0, "zero_point_energy_mev_per_atom": 25.4}, "vibrations": {"method": "Our sums over the same harmonic r²SCAN+rVV10 modes and Allen–Feldman diffusivities of our DFT code, with the cells pooled. A participation ratio is 1 where all atoms share a mode's energy equally.", "known_error": "They weren't checked against measurements. In four cells of various glasses, VASP's wavenumbers agreed within about 5 cm⁻¹ (root mean square). So small a cell describes the lowest band poorly, and overstates a localised mode's participation ratio.", "columns": ["per cent of the modes", "their mean diffusivity in mm²/s", "per cent of the conductivity at 300 K", "their mean participation ratio at Γ", "per cent of the infrared intensity at Γ, by the Born charges of cells 1, 3, 5 and 6"], "by_wavenumber_per_cm": {"0 to 20": [3.6, 0.404, 14.2, 0.4, 0.3], "20 to 40": [10.3, 0.252, 25.3, 0.49, 1.1], "40 to 60": [11.4, 0.185, 20.6, 0.48, 2.3], "60 to 80": [10.7, 0.135, 14.1, 0.45, 3.5], "80 to 100": [9.8, 0.099, 9.4, 0.4, 4.5], "100 to 120": [8.5, 0.07, 5.7, 0.34, 5.1], "120 to 140": [5.3, 0.039, 2.0, 0.23, 3.3], "140 to 160": [2.8, 0.015, 0.4, 0.11, 2.4], "160 to 180": [0.7, 0.009, 0.1, 0.05, 3.4], "180 to 200": [1.7, 0.011, 0.2, 0.06, 8.9], "200 to 220": [6.2, 0.03, 1.6, 0.15, 26.2], "220 to 240": [8.6, 0.031, 2.4, 0.2, 17.8], "240 to 260": [10.1, 0.026, 2.3, 0.2, 12.8], "260 to 280": [9.0, 0.022, 1.7, 0.18, 7.2], "280 to 300": [1.5, 0.005, 0.1, 0.07, 1.2]}}, "dielectric_response": {"method": "Perturbation theory in r²SCAN+rVV10 by our DFT code, on one shifted k-point, with the ions' part from the harmonic modes at Γ. One soft mode can dominate that part in a cell, so these are medians over cells 1, 3, 5 and 6.", "known_error": "These weren't checked against measurements, and defect levels in a quenched cell's gap can inflate them. In 99 chalcogenide cells the electronic constant was a median 6% above that of a method in VASP, and the static one 9%. In cells 5 and 6, the program warned that the k-points may be too few for this response.", "electronic_dielectric_constant": 7.89, "static_dielectric_constant": 12.6, "mean_born_charges_e": {"As": 1.73, "Se": -0.64}}, "run_times": ["r²SCAN+rVV10 relaxation, perturbation theory with a field and Allen–Feldman sums in our DFT code, 4 runs (97 to 103 atoms): 1,168 to 1,362 s each on 16 vCPUs (AMD EPYC).", "r²SCAN+rVV10 relaxation, perturbation theory and Allen–Feldman sums in our DFT code, 2 runs (103 atoms): 960 to 1,102 s each on 16 vCPUs (AMD EPYC)."]}